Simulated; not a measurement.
{"fragment": "CH3NH", "formula": "CH4N", "face": "δ-Ni₂Si(100)", "about": "Part of a network of reactions for the thermal atomic layer deposition of Ni2Si on itself. The slab was cut from the crystal at rev-vdW-DF2's lattice (a = 5.016, b = 3.715, c = 7.040 Å), and is 6.9 Å thick, with its lowest 44% of atoms held and Ni outermost. In rev-vdW-DF2 it had the lowest surface energy, by only 1 to 3%, of 57 endings of 9 low-index faces that aren't polar, each in its smallest cell, at chemical potentials midway between those of the film's equilibria with its two neighbouring solids. In rev-vdW-DF2's tests of this slab with Cl, CO and an adatom, a finer k-mesh than the energies' moved an energy of adsorption by up to 0.007 eV (0.5%), a wider cell (where the site was the same) by 0.009 eV (0.7%), and more held layers by 0.07 eV (5.0%), where the percentages are of those energies' mean size. The film is taken to be this form of the crystal, though it may grow in another, or be amorphous.", "method": "Plane-wave PAW DFT. rev-vdW-DF2 made the structures and vibrations, from starts that learned potentials proposed, and r²SCAN+rVV10, optB88-vdW and RPBE are single points on those structures. optB88-vdW is close kin to rev-vdW-DF2, so their agreement shows little, and RPBE has no dispersion, so it binds large fragments too weakly. A star marks what is adsorbed. Each fragment is alone in its cell on a clean face, where a film that grows is crowded and rough. Energies are electronic, with no zero-point energy unless they say so. The slab is Ni48Si24, with its lowest 32 atoms held, in a cell of 1.05 nm² by 22.5 Å, with a dipole correction. Its k-mesh is 2×2 shifted for structures and 3×3 for energies, which are extrapolated from a Gaussian smearing of 0.2 eV. Each energy had a search for lower electronic states. rev-vdW-DF2's also tested for a magnet, and the other methods have spin only where it found one. Free molecules and solids were relaxed in rev-vdW-DF2 too, in cells and meshes of their own, and each method has one cutoff for them and the slab. Atoms count as bonded within 1.22 times the sum of their covalent radii plus 0.1 Å, and hollows of different stacking aren't told apart. Wavenumbers are with the slab held still, so by the reduced mass the stretch of a bond to one of its atoms is too low, by up to about half where that atom is much the lighter.", "search": "The learned potential PET-MAD relaxed 40 starts, which were made by docking it at random sites. It then tried 16 changes to the lowest. Another learned potential relaxed 96 more starts. DFT relaxed 3 of the proposed structures.", "known_errors": ["Against 9 binding energies of H, O and small molecules on Ru, Rh and Ir, derived from measurements, the mean absolute error was 0.33 eV (29% of the mean size) in rev-vdW-DF2, 0.49 (43%) in r²SCAN+rVV10, 0.33 (29%) in optB88-vdW and 0.29 (25%) in RPBE. In rev-vdW-DF2, all of them were too strong. RPBE's error is mostly that of NH₃ and two alkanes, which it binds too weakly or not at all. In rev-vdW-DF2, 7 differences between them of over 0.2 eV (0.61 on average) were 25% off, and 100% had the right sign. So rev-vdW-DF2 missed our pass mark (0.2 eV and 25%, with differences under 50% off and 85% right in sign). Trends between faces are barely tested. No measured case had a halogen, a precursor or a large ligand, or was on Mo or a compound.", "A random 75 early fragments were searched again, about three times as hard and from another seed. In rev-vdW-DF2 that found a state over 0.1 eV lower (3% of a mean formation energy) in 6 of them, by at most 0.8 eV. The larger ones among them had had about 50 to 65 starts on PET-MAD, where later ones have 112."], "first_starts_that_became_something_else_on_PET-MAD": {"CH2NH* + H*": 1}, "formation_energy_eV": {"reaction": "CH4(g) + NH3(g) → CH3NH* + 1.5 H2(g)", "rev-vdW-DF2": 0.06, "r²SCAN+rVV10": 0.04, "optB88-vdW": 0.03, "RPBE": 0.85, "range": "0.82 eV, 335% of their mean size (0.03 eV without RPBE)", "signs": "too near zero to tell"}, "in_rev-vdW-DF2": {"bonded": "N to 1 Ni and 1 Si", "bonds_to_the_slab_Å": {"N5–Si(s)": [1.84], "N5–Ni(s)": [1.99]}, "own_bonds_Å": {"C1–H2": 1.1, "C1–H3": 1.1, "C1–H4": 1.1, "C1–N5": 1.48, "N5–H6": 1.03}, "bader_charge_e": -0.61, "bader_charges_e": {"C1": 0.31, "H2": 0.02, "H3": 0.02, "H4": 0.01, "N5": -1.35, "H6": 0.37}, "work_function_eV": {"clean": 4.95, "with_it": 4.42}, "d_band_centre_of_the_bonded_atoms_when_clean_eV": -1.33, "largest_move_of_a_slab_atom_Å": 0.09, "wavenumbers_cm-1": "111 128 160 277 349 482 766 1008 1044 1102 1319 1395 1434 1447 2926 2999 3019 3363", "poses_and_their_eV_above_it_on_the_structures_mesh": [["N to 1 Ni and 1 Si", 0.0], ["N to 1 Ni and 1 Si", 0.02], ["N to 2 Ni", 0.45]], "structure_Å": "C1 0.00 0.00 2.14; H2 -0.68 0.75 1.70; H3 0.54 0.47 2.97; H4 -0.60 -0.84 2.52; N5 0.95 -0.45 1.10; H6 1.56 -1.19 1.48; Si(s) 0.46 -0.84 -0.62; Ni(s) 2.07 0.84 0.08"}, "run_times": ["a search for a fragment's poses with the learned potential PET-MAD (78 atoms): 201 s on 16 vCPUs (AMD EPYC).", "relaxations with a learned potential, and not DFT (78 atoms): 13 s on one shared H100.", "rev-vdW-DF2 relaxation of a slab, 4 runs (72 to 78 atoms): 23 to 59 s each on 16 vCPUs (AMD EPYC).", "rev-vdW-DF2 single point on a slab, with a search for lower electronic states, 3 runs (72 to 78 atoms): 21 to 329 s each on 16 vCPUs (AMD EPYC, Intel Xeon).", "r²SCAN+rVV10 single point on a slab, with a search for lower electronic states, 2 runs (72 to 78 atoms): 89 to 650 s each on 16 vCPUs (AMD EPYC, Intel Xeon).", "optB88-vdW single point on a slab, with a search for lower electronic states, 2 runs (72 to 78 atoms): 32 to 119 s each on 16 vCPUs (AMD EPYC, Intel Xeon).", "RPBE single point on a slab, with a search for lower electronic states, 2 runs (72 to 78 atoms): 26 to 42 s each on 16 vCPUs (AMD EPYC).", "rev-vdW-DF2 force constants of an adsorbate by finite differences in the DFT code (78 atoms): 540 s on 16 vCPUs (AMD EPYC)."]}